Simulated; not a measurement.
{"formula": "Si", "space_group": "Fd-3m", "property": "a dopant's or impurity's charge states, levels and formation energy", "of": {"defect": "interstitial Mo"}, "series": ["Guests between the atoms in Si (Fd-3m)", "Mo between the atoms in different crystals"], "results": {"r²SCAN": {"method": {"name": "r²SCAN supercell at one k-point, searched from several starting structures in PBEsol, corrected for its size, and set against HSE06's band edges, with the energies of the states that are stable or nearly so from a larger supercell of 128 atoms at four k-points", "program": "VASP 6.6.1 for the supercells and the alignment of the band edges, and our DFT code for the host's permittivities, gap in HSE06 and competing phases, with our own scripts for the search, the relaxations and the size correction", "known_error": "As it's run here, against 10 measured levels of interstitials (all in Si or Ge), this method was 0.08 eV off on average, or 7% of the gap (18% at worst), where guessing mid-gap is 27% off. Any that it didn't find in the gap (2) count as at its edge. That passed our mark. As it's run here, against 33 measured levels of 4d and 5d metals on a site (21 in Si or Ge), this method was 0.18 eV off on average, or 14% of the gap (35% at worst), and mostly too high, where guessing mid-gap is 26% off. Any that it didn't find in the gap (5) count as at its edge. That passed our mark. The tests of the method as it's run here weren't blind: the calculation, and our rules for which values count, were refined after results on those cases had been seen, though nothing was fitted to them. Formation energies were checked only for 8 interstitial 3d metals in Si, and were 0.43 eV (16%) from measured ones on average, and mostly too low.", "formation_energies": "They are VASP's, all lowered by 0.04 eV, which is our DFT code's difference from it on single points at a charge of 0, each with its own elements. That is because VASP's PAW files here are lighter."}, "values": {"host_band_gap_in_HSE06_eV": 1.14, "stable_charges": [1, 0], "transition_levels": [{"charges": "+1/0", "above_valence_band_eV": 0.37, "below_conduction_band_eV": 0.77}], "formation_energy_with_fermi_level_at_valence_band_top_eV": {"+3": 4.2, "+2": 3.33, "+1": 3.33, "0": 3.7, "-1": 4.88, "-2": 6.57}, "formation_energy_with_fermi_level_in_mid_gap_eV": 3.7, "growth_for_these_energies": {"favours_the_defect": "most", "chemical_potentials_from_elements_at_0_K_eV": {"Mo": -1.41}, "in_equilibrium_with": ["solid MoSi₂ from the Materials Project"]}, "unpaired_electrons": {"+1": 1, "0": 0}, "capture_of_a_carrier": {"check_of_the_relaxation_energy": {"method": "r²SCAN in VASP, on its own structures, corrected for each cell's size", "in_the_first_supercell_at_one_k_point_eV": 0.08, "in_128_atoms_with_four_k_points_eV": 0.07}, "charge_before": 1, "captures": "electron", "zero_phonon_line_eV": 0.77, "relaxation_energy_eV": 0.08, "mean_phonon_energy_meV": 38, "huang_rhys_factor": 2.1, "classical_barrier_to_nonradiative_capture_eV": 1.48, "emission_peak_if_radiative_eV": 0.69, "emission_width_at_300_K_eV": 0.17}}, "bader_charges": {"method": "Bader's partition of r²SCAN's density in our DFT code, on VASP's structures and spins, in units of e. They are usually much smaller than formal charges.", "doubt": "For this defect, or for many in silicon, our DFT code warned of the partition, or left some electrons in basins without a nucleus. So all these charges may be far off.", "by_the_cell's_charge": {"+1": {"guest": 0.24, "nearest_neighbours": [{"element": "Si", "count": 10, "mean_charge": -0.14, "in_the_perfect_crystal": 0.0}]}, "0": {"guest": 0.15, "nearest_neighbours": [{"element": "Si", "count": 10, "mean_charge": -0.12, "in_the_perfect_crystal": 0.0}]}}}, "second_code": {"method": "Our DFT code repeated the stable states in r²SCAN as single points on VASP's structures and spins, with its own PAW files and its own energies of the elements. It then searched each for a lower electronic state, with the spin free and the atoms held. The structures, the band edges, any change in a larger supercell and any hydrogen-like estimate are taken from the first calculation, so those aren't checked.", "levels_above_valence_band": {"(+1/0)": {"VASP_eV": 0.37, "dft_eV": 0.36, "difference_as_percent_of_the_gap": -0.4}}, "formation_energy_from_the_elements_in_mid_gap": {"VASP_eV": 2.33, "dft_eV": 2.28, "difference_as_percent": -1.8}, "search_by_charge": {"+1": "It found no state more than 0.05 eV lower.", "0": "It found no state more than 0.05 eV lower."}}}, "HSE06": {"method": {"name": "HSE06 supercell at one k-point, with the atoms relaxed from where r²SCAN left them after a search in PBEsol, and corrected for its size, with r²SCAN's changes of energy in a larger supercell of 128 atoms at four k-points", "program": "Our DFT code, after the semilocal runs in VASP 6.6.1, with our own scripts for the search, the relaxations and the size correction", "known_error": "As it's run here, against 9 measured levels of interstitials (all in Si or Ge), this method was 0.13 eV off on average, or 12% of the gap (28% at worst), where guessing mid-gap is 26% off. Any that it didn't find in the gap (2) count as at its edge. That missed our pass mark, since it lacked over a fifth of the levels. It gave no value for 1 more. As it's run here, against 33 measured levels of 4d and 5d metals on a site (21 in Si or Ge), this method was 0.12 eV off on average, or 10% of the gap (32% at worst), and mostly too high, where guessing mid-gap is 26% off. Any that it didn't find in the gap (6) count as at its edge. That passed our mark. The tests of the method as it's run here weren't blind: the calculation, and our rules for which values count, were refined after results on those cases had been seen, though nothing was fitted to them."}, "values": {"host_band_gap_eV": 1.14, "stable_charges": [1, 0], "transition_levels": [{"charges": "+1/0", "above_valence_band_eV": 0.31, "below_conduction_band_eV": 0.83}], "capture_of_a_carrier": {"check_of_the_relaxation_energy": {"method": "r²SCAN in VASP, on its own structures, corrected for each cell's size", "in_the_first_supercell_at_one_k_point_eV": 0.08, "in_128_atoms_with_four_k_points_eV": 0.07}, "charge_before": 1, "captures": "electron", "zero_phonon_line_eV": 0.83, "relaxation_energy_eV": 0.09, "mean_phonon_energy_meV": 37, "huang_rhys_factor": 2.4, "classical_barrier_to_nonradiative_capture_eV": 1.49, "emission_peak_if_radiative_eV": 0.74, "emission_width_at_300_K_eV": 0.17}}}, "DD-RSH-CAM": {"method": {"name": "DD-RSH-CAM supercell at one k-point, with the atoms relaxed from where r²SCAN left them after a search in PBEsol, and corrected for its size, with r²SCAN's changes of energy in a larger supercell of 128 atoms at four k-points", "program": "Our DFT code, after the semilocal runs in VASP 6.6.1, with our own scripts for the search, the relaxations and the size correction", "known_error": "As it's run here, against 9 measured levels of interstitials (all in Si or Ge), this method was 0.23 eV off on average, or 20% of the gap (54% at worst), and mostly too high, where guessing mid-gap is 26% off. Any that it didn't find in the gap (2) count as at its edge. That missed our pass mark, since it lacked over a fifth of the levels. It gave no value for 1 more. As it's run here, against 31 measured levels of 4d and 5d metals on a site (21 in Si or Ge), this method was 0.17 eV off on average, or 13% of the gap (32% at worst), and mostly too high, where guessing mid-gap is 25% off. Any that it didn't find in the gap (6) count as at its edge. That passed our mark. It gave no value for 2 more. The tests of the method as it's run here weren't blind: the calculation, and our rules for which values count, were refined after results on those cases had been seen, though nothing was fitted to them."}, "values": {"host_band_gap_eV": 1.09, "stable_charges": [1, 0], "transition_levels": [{"charges": "+1/0", "above_valence_band_eV": 0.3, "below_conduction_band_eV": 0.79}], "capture_of_a_carrier": {"check_of_the_relaxation_energy": {"method": "r²SCAN in VASP, on its own structures, corrected for each cell's size", "in_the_first_supercell_at_one_k_point_eV": 0.08, "in_128_atoms_with_four_k_points_eV": 0.07}, "charge_before": 1, "captures": "electron", "zero_phonon_line_eV": 0.79, "relaxation_energy_eV": 0.09, "mean_phonon_energy_meV": 37, "huang_rhys_factor": 2.4, "classical_barrier_to_nonradiative_capture_eV": 1.38, "emission_peak_if_radiative_eV": 0.7, "emission_width_at_300_K_eV": 0.17}}}}, "agreement": "The functionals r²SCAN, HSE06 and DD-RSH-CAM agree that this defect can turn positive (a donor level), and that it is stable at a charge of +1 and 0. A level counts here however deep it is, and needn't dope the crystal. The one level that can be compared is (+1/0): r²SCAN, HSE06 and DD-RSH-CAM put it 32%, 27% and 28% of the way up their gaps, and differ by 5% of the gap. These results aren't independent: the hybrids start from r²SCAN's structures and spins, or from each other's, and try no other charge, and r²SCAN takes HSE06's band edges.", "formation_energy_from_the_elements_in_mid_gap": {"about": "The guest comes from its element at 0 K, and any atom that it replaces returns to its own, so no compound limits their chemical potentials. The Fermi level is in the middle of HSE06's gap, and each method has its own lowest charge there. The elements have r²SCAN's structures and magnetic orders in each method, but for weak moments and moves worth under 0.05 eV, and any change that r²SCAN found in a larger supercell is added in each. Unless it's noted otherwise, the r²SCAN and rev-vdW-DF2 values are VASP's, shifted by our DFT code's difference from it on single points in r²SCAN. The HSE06 value comes from the same code and supercells as its levels, with no dispersion forces. The rev-vdW-DF2 value comes from single points in VASP on r²SCAN's structures and spins, at each charge within 0.5 eV of the lowest in r²SCAN. HSE06's and rev-vdW-DF2's formation energies haven't been checked against measurements. HSE06's value rests on elemental Mo, and a hybrid is poorly suited to a metal with partly filled d bands.", "r²SCAN": {"program": "VASP, shifted towards our DFT code", "charge": 0, "energy_eV": 2.28}, "HSE06": {"program": "our DFT code", "charge": 0, "energy_eV": 2.33, "by_charge_with_fermi_level_at_valence_band_top_eV": {"+1": 2.01, "0": 2.33}}, "rev-vdW-DF2": {"program": "VASP, shifted towards our DFT code", "charge": 0, "energy_eV": 2.31}, "agreement": {"on_the_sign": "they agree", "spread_eV": 0.05, "spread_as_percent_of_the_mean_size": 2}}, "explaining_quantities": {"about": "These are for the first supercell, and the charges that came out stable, except those whose energy is only an estimate. Each functional relaxes from the last one's structure, and stops once it's predicted to gain under 8 meV more (16 in r²SCAN, after its first step), so distances may be a few hundredths of an Å off its own minimum, or still the last one's. One k-point can split bonds that should be equal, by as much as 6% for a soft centre in a narrow gap, and so a splitting of that size doesn't show a real distortion. A guest's move off its site may be false too. Orbitals are Kohn–Sham ones at the supercell's one k-point, which misses the band edges, and count from that functional's own valence-band top with no correction for the cell's charge, so they aren't transition levels. The nearest atoms needn't all be bonded.", "host_band_edges_on_r²SCAN's_structure_with_the_mean_potentials_aligned": {"r²SCAN": {"valence_band_top_eV": 0.0, "conduction_band_bottom_eV": 0.79}, "HSE06": {"valence_band_top_eV": -0.26, "conduction_band_bottom_eV": 0.88}}, "host_static_permittivity_in_r²SCAN_principal_values": [11.7, 11.7, 11.7], "r²SCAN": {"moments_and_shares": "within VASP's atomic spheres", "by_charge": {"+1": {"nearest_atoms_Å": {"Si": [2.4, 2.4, 2.48, 2.48, 2.72, 2.76, 2.76, 2.77, 2.77, 2.79]}, "largest_move_of_a_host_atom_Å": 0.13, "the_cell's_moment_μB": 1, "moment_on_the_guest_μB": 0.4, "highest_filled_orbital": {"eV": 0.02, "percent_on_the_guest": 36}, "lowest_empty_orbital": {"eV": 0.4, "percent_on_the_guest": 50}}, "0": {"nearest_atoms_Å": {"Si": [2.39, 2.41, 2.45, 2.46, 2.74, 2.74, 2.75, 2.75, 2.75, 2.78]}, "largest_move_of_a_host_atom_Å": 0.09, "the_cell's_moment_μB": 0, "highest_filled_orbital": {"eV": 0.21, "percent_on_the_guest": 46}, "lowest_empty_orbital": {"eV": 0.96, "percent_on_the_guest": 51}}}}, "HSE06": {"moments_and_shares": "Hirshfeld's and Voronoi's, in our DFT code", "by_charge": {"+1": {"nearest_atoms_Å": {"Si": [2.4, 2.41, 2.49, 2.49, 2.71, 2.76, 2.76, 2.76, 2.76, 2.78]}, "largest_move_of_a_host_atom_Å": 0.14, "the_cell's_moment_μB": 1, "moment_on_the_guest_μB": 0.43, "highest_filled_orbital": {"eV": -0.01, "percent_on_the_guest": 17}, "lowest_empty_orbital": {"eV": 0.82, "percent_on_the_guest": 25}}, "0": {"nearest_atoms_Å": {"Si": [2.4, 2.41, 2.46, 2.47, 2.73, 2.74, 2.74, 2.74, 2.75, 2.78]}, "largest_move_of_a_host_atom_Å": 0.1, "the_cell's_moment_μB": 0, "highest_filled_orbital": {"eV": 0.22, "percent_on_the_guest": 23}, "lowest_empty_orbital": {"eV": 1.41, "percent_on_the_guest": 16}}}}, "DD-RSH-CAM": {"moments_and_shares": "Hirshfeld's and Voronoi's, in our DFT code", "by_charge": {"+1": {"nearest_atoms_Å": {"Si": [2.4, 2.41, 2.49, 2.49, 2.71, 2.75, 2.76, 2.76, 2.76, 2.78]}, "largest_move_of_a_host_atom_Å": 0.14, "the_cell's_moment_μB": 1, "moment_on_the_guest_μB": 0.45, "highest_filled_orbital": {"eV": -0.04, "percent_on_the_guest": 14}, "lowest_empty_orbital": {"eV": 0.83, "percent_on_the_guest": 23}}, "0": {"nearest_atoms_Å": {"Si": [2.4, 2.41, 2.46, 2.47, 2.73, 2.73, 2.74, 2.74, 2.74, 2.78]}, "largest_move_of_a_host_atom_Å": 0.1, "the_cell's_moment_μB": 0, "highest_filled_orbital": {"eV": 0.17, "percent_on_the_guest": 22}, "lowest_empty_orbital": {"eV": 1.38, "percent_on_the_guest": 14}}}}}, "structure": {"host": {"relaxed_in": "r²SCAN", "relaxed_by": "our DFT code", "origin_choice": 2, "cell": {"a": 5.444}, "sites": [["Si", "8a", 0.125, 0.125, 0.125]], "starting_structure": "a measured one from the Crystallography Open Database"}, "defect_in_r²SCAN": {"supercell_vectors_Å": [[8.167, -8.167, 0.0], [8.167, 0.0, 8.167], [0.0, -8.167, 8.167]], "the_16_nearest_atoms_from_the_guest_by_charge_Å": {"+1": [["Si", 1.37, 1.37, -1.4], ["Si", -1.38, -1.38, -1.41], ["Si", 1.45, -1.45, 1.39], ["Si", -1.45, 1.45, 1.39], ["Si", 0.0, 0.0, 2.72], ["Si", -0.04, 2.76, 0.01], ["Si", 2.76, -0.04, 0.01], ["Si", -2.77, 0.04, 0.01], ["Si", 0.03, -2.77, 0.01], ["Si", 0.0, 0.0, -2.79], ["Si", 1.36, 1.37, 4.07], ["Si", -1.37, -1.37, 4.07], ["Si", 1.36, 4.08, 1.37], ["Si", 4.08, 1.36, 1.37], ["Si", -1.37, -4.09, 1.37], ["Si", -4.09, -1.37, 1.37]], "0": [["Si", 1.39, 1.38, -1.38], ["Si", -1.4, -1.4, -1.38], ["Si", -1.41, 1.4, 1.44], ["Si", 1.4, -1.41, 1.45], ["Si", 0.0, -0.01, -2.74], ["Si", -0.02, 2.74, 0.02], ["Si", 2.75, -0.03, 0.02], ["Si", 0.02, -2.75, 0.01], ["Si", -2.75, 0.02, 0.01], ["Si", 0.01, 0.0, 2.78], ["Si", -1.37, 1.36, -4.06], ["Si", 1.37, -1.38, -4.06], ["Si", -1.38, 4.07, -1.34], ["Si", 4.07, -1.38, -1.34], ["Si", 1.36, 4.07, 1.39], ["Si", 1.38, -4.08, -1.34]]}}}, "notes": {"on all the methods": ["Charges from +4 to −2 were calculated, in a supercell of 54 atoms whose images lie 11.5 Å apart. There, at one mean-value k-point, away from Γ, VASP relaxed 44 defect structures with PBEsol, and then, with r²SCAN, the best at each charge that the defect held. A relaxation stops, often at its first step in the second functional, once it is predicted to gain under 4 meV more in the first or 8 meV in the second (16 after its first step), and that gain is counted. One that runs out of steps may have up to 50 meV left. The size correction (after Kumagai and Oba) uses a static permittivity of 11.7. Of the structures in PBEsol, 24 began from random places, at charges of +2, +1, 0 and −1. Where PBEsol left other forms near the best there, the lowest few were relaxed in r²SCAN too. That stage found no clearly lower state that is counted.", "Only its likeliest places and some random ones were calculated, so a lower one may have been missed.", "A guest that takes a host atom's site, and leaves that atom between the others, can count as this defect too, but the search often misses such forms. The values aren't compared with those of the two as separate defects, which may cost less.", "Only the nearest neighbours are listed, so longer bonds may be left out.", "Every value leaves out spin–orbit coupling, which in r²SCAN narrows the host's gap by 0.02 eV (2%).", "The host was relaxed with its symmetry kept. On a coarser k-mesh that both codes took, VASP's gap with the supercell's PAW files differs from our DFT code's in HSE06 by +0.010 eV (+0.9%), and in DD-RSH-CAM by +0.034 eV (+3.1%).", "DD-RSH-CAM's share of exact exchange comes from the electronic permittivity in r²SCAN, and wasn't made self-consistent. Fitted to the screening in the random-phase approximation on r²SCAN's bands, its inverse range is 1.23 Å⁻¹.", "The search can still miss a lower structure. In 91 settled defects of a random sample, twelve further random starting structures at each charge that they held lowered the least energy at some Fermi level by over 0.1 eV in 11, in r²SCAN's first supercell. The median of those falls was 0.4 eV (17% of the gap), and the largest 1.9 eV. Counting unstable charges too, 27 of 424 states fell by over 0.1 eV. This record's values include no such further random structures.", "To scale any error here, 0.1 eV is 8.8% of this crystal's gap in HSE06. The tests and other runs of ours that the methods' notes cite mostly used earlier builds of the programs."], "on r²SCAN": ["Aligned by the mean electrostatic potential, HSE06's valence-band top lies 0.26 eV below r²SCAN's, and its conduction-band bottom 0.09 eV above r²SCAN's, whose gap is 0.79 eV with the supercell's settings. Unless it is said below, a deep level stays put while those edges move, so its depth changes by that edge's shift.", "With r²SCAN, VASP also relaxed the states that are stable or nearly so in a larger supercell, of 128 atoms whose images lie 15.4 Å apart, and corrected them likewise. That changed their energies by 0.00 eV at +2, +0.09 eV at +1, +0.02 eV at 0 and −0.07 eV at −1. In that cell they and the perfect crystal were last relaxed with four k-points in place of one, which by itself changed their energies by up to 0.07 eV. The results include those changes, while the structures and the relaxation that follows a capture are the first cell's. Any other charge takes the change of the nearest one that was repeated. Counting from the valence-band top, the first cell alone gave (+1/0) at 0.43 eV.", "No negative state was found to be stable in the gap (though the crossing (0/−1) lies only 0.04 eV inside the conduction band).", "At a charge of +1, with one unpaired electron and 59% of the atoms' spin on one Mo, it has 10 Si at 2.40 to 2.79 Å. At a charge of 0, it has 10 Si at 2.39 to 2.78 Å.", "From its element at 0 K, whatever else that would form, it costs 1.41 eV less.", "At a charge of +1 the defect can capture an electron from the conduction-band bottom, which frees 0.77 eV. The atoms then move, by 0.9 amu^½ Å in mass-weighted distance, and give 0.08 eV to phonons, so the emission peaks at 0.69 eV. By the forces that set off that motion, the phonons' mean energy is 38 meV, and so the Huang–Rhys factor is 2.1. That makes the band 0.13 eV wide at half its height in the cold, and 0.17 eV at 300 K. The two states' parabolas cross 1.5 eV up, which is the classical barrier to capture without light. Any error in HSE06's gap passes into these energies. Stiff modes rule the phonons' mean energy, so the Huang–Rhys factor is a lower bound. This isn't the light of a transition within Mo's own d or f shells, which wasn't calculated. In our tests of an earlier version of this method in GaN, emission peaks were 0.15 to 0.9 eV too low, or 4 to 26% of its gap.", "Where Mo has a partly filled d or f shell, its levels are less sure, since r²SCAN misplaces such a shell.", "At a charge of +3, where it isn't stable, the last carriers may be the band's own, which only so small a cell holds near the defect. The size correction reaches 2.0 eV in the first supercell, so the energy at a charge of +3 is less sure.", "The chemical potentials rest on energies at 0 K in r²SCAN, by our DFT code, of the elements, the host and any competing phases, each relaxed within its symmetry and searched for lower magnetic states in small cells. Those phases were picked from lists of known and predicted crystals by earlier calculations and learned potentials' estimates, so one may have been missed. Unmeasured cells that seem to be only the host with a little of the guest weren't counted."], "on HSE06": ["Our DFT code then relaxed the perfect cell and eight of the defect's structures in HSE06, on the same lattice. The perfect cell's atoms hardly moved. The valence-band top is the perfect cell's highest level, moved by HSE06's step from its k-point to the true top, and the gap of 1.1 eV is HSE06's by our DFT code.", "At each structure's end our DFT code searched for a lower electronic state, with the net spin free. The atoms were held in that search, so it can miss a state that is lower only once they have moved. For the states that count it found none more than 0.03 eV lower.", "With r²SCAN, VASP also relaxed the states that are stable or nearly so in a larger supercell, of 128 atoms whose images lie 15.4 Å apart, and corrected them likewise. That changed their energies by 0.00 eV at +2, +0.09 eV at +1, +0.02 eV at 0 and −0.07 eV at −1. In that cell they and the perfect crystal were last relaxed with four k-points in place of one, which by itself changed their energies by up to 0.07 eV. HSE06 wasn't run in that cell, and its energies at those charges are given the same changes. Any other charge takes the change of the nearest one that was repeated.", "As the Fermi level rises through the gap, the defect's charge goes from +1 to 0. (+1/0) lies 0.31 eV above the valence-band top and 0.83 eV below the conduction-band bottom. No negative state was found to be stable in the gap (though the crossing (0/−1) lies only 0.08 eV inside the conduction band).", "Counting from the valence-band top, the study from r²SCAN's energies, in the same gap, has (+1/0) at 0.37 eV.", "At a charge of +1, with one unpaired electron and 43% of the atoms' spin on one Mo, it has 10 Si at 2.40 to 2.78 Å. At a charge of 0, it has 10 Si at 2.40 to 2.78 Å.", "The defect's own relaxation in HSE06 gained 0.01 eV at +3, 0.00 eV at +2, 0.00 eV at +1, 0.00 eV at 0, 0.00 eV at −1 and 0.00 eV at −2.", "At a charge of +1 the defect can capture an electron from the conduction-band bottom, which frees 0.83 eV. The atoms then move, by 0.9 amu^½ Å in mass-weighted distance, and give 0.09 eV to phonons, so the emission peaks at 0.74 eV. By the forces that set off that motion, the phonons' mean energy is 37 meV, and so the Huang–Rhys factor is 2.4. That makes the band 0.14 eV wide at half its height in the cold, and 0.17 eV at 300 K. The two states' parabolas cross 1.5 eV up, which is the classical barrier to capture without light. Any error in HSE06's gap passes into these energies. Stiff modes rule the phonons' mean energy, so the Huang–Rhys factor is a lower bound. This isn't the light of a transition within Mo's own d or f shells, which wasn't calculated. This hybrid's light, as it's calculated here, wasn't checked against measurement.", "Where Mo has a partly filled d or f shell, its levels are less sure, since its starting structures and spins come from semilocal functionals, and a hybrid too can misplace such a shell."], "on DD-RSH-CAM": ["Our DFT code then relaxed the perfect cell and eight of the defect's structures in DD-RSH-CAM, on the same lattice. The perfect cell's atoms hardly moved. The valence-band top is the perfect cell's highest level, moved by DD-RSH-CAM's step from its k-point to the true top, and the gap of 1.1 eV is DD-RSH-CAM's by our DFT code. DD-RSH-CAM's share of exact exchange falls from 100% at short range to 8% at long range, which is the inverse of the crystal's electronic permittivity, and is half way between at 0.4 Å.", "At each structure's end our DFT code searched for a lower electronic state, with the net spin free. The atoms were held in that search, so it can miss a state that is lower only once they have moved. For the states that count it found none more than 0.03 eV lower.", "With r²SCAN, VASP also relaxed the states that are stable or nearly so in a larger supercell, of 128 atoms whose images lie 15.4 Å apart, and corrected them likewise. That changed their energies by 0.00 eV at +2, +0.09 eV at +1, +0.02 eV at 0 and −0.07 eV at −1. In that cell they and the perfect crystal were last relaxed with four k-points in place of one, which by itself changed their energies by up to 0.07 eV. DD-RSH-CAM wasn't run in that cell, and its energies at those charges are given the same changes. Any other charge takes the change of the nearest one that was repeated.", "As the Fermi level rises through the gap, the defect's charge goes from +1 to 0. (+1/0) lies 0.30 eV above the valence-band top and 0.79 eV below the conduction-band bottom. No negative state was found to be stable in the gap (though the crossing (0/−1) lies only 0.07 eV inside the conduction band).", "Counting from the valence-band top, the study from r²SCAN's energies, in HSE06's gap of 1.1 eV, has (+1/0) at 0.37 eV. That puts (+1/0) 0.77 eV below HSE06's conduction-band bottom.", "At a charge of +1, with one unpaired electron and 45% of the atoms' spin on one Mo, it has 10 Si at 2.40 to 2.78 Å. At a charge of 0, it has 10 Si at 2.40 to 2.78 Å.", "The defect's own relaxation in DD-RSH-CAM gained 0.01 eV at +3, 0.01 eV at +2, 0.00 eV at +1, 0.00 eV at 0, 0.00 eV at −1 and 0.00 eV at −2.", "At a charge of +1 the defect can capture an electron from the conduction-band bottom, which frees 0.79 eV. The atoms then move, by 0.9 amu^½ Å in mass-weighted distance, and give 0.09 eV to phonons, so the emission peaks at 0.70 eV. By the forces that set off that motion, the phonons' mean energy is 37 meV, and so the Huang–Rhys factor is 2.4. That makes the band 0.14 eV wide at half its height in the cold, and 0.17 eV at 300 K. The two states' parabolas cross 1.4 eV up, which is the classical barrier to capture without light. Any error in DD-RSH-CAM's gap passes into these energies. Stiff modes rule the phonons' mean energy, so the Huang–Rhys factor is a lower bound. This isn't the light of a transition within Mo's own d or f shells, which wasn't calculated. This hybrid's light, as it's calculated here, wasn't checked against measurement.", "Where Mo has a partly filled d or f shell, its levels are less sure, since its starting structures and spins come from semilocal functionals, and a hybrid too can misplace such a shell."]}, "run_times": ["HSE06 single point, with a search for lower states, in our DFT code, 2 runs (54 to 55 atoms): 10 to 11 s each on one H100.", "HSE06 relaxation, with a search for lower states, in our DFT code, 2 runs (54 to 55 atoms): 17 to 23 s each on one H200.", "HSE06 band edges of the host in our DFT code (2 atoms): 4 s on 16 vCPUs (AMD EPYC).", "HSE06 relaxation, with a search for lower states, in our DFT code, 7 runs (55 atoms): 91 to 296 s each on 8 vCPUs (AMD EPYC).", "DD-RSH-CAM single point, with a search for lower states, in our DFT code, 2 runs (54 to 55 atoms): 12 to 16 s each on one H100.", "DD-RSH-CAM relaxation, with a search for lower states, in our DFT code (54 atoms): 11 s on one H100.", "DD-RSH-CAM band edges of the host in our DFT code (2 atoms): 5 s on 16 vCPUs (AMD EPYC).", "DD-RSH-CAM relaxation, with a search for lower states, in our DFT code, 7 runs (55 atoms): 141 to 485 s each on 8 vCPUs (AMD EPYC).", "DD-RSH-CAM relaxation, with a search for lower states, in our DFT code (55 atoms): 31 s on one H200.", "HSE06 single point of a reference in our DFT code (1 atoms): 11 s on 8 vCPUs (AMD EPYC).", "r²SCAN single point, with a search for lower states, in our DFT code, 3 runs (54 to 55 atoms): 22 to 39 s each on 8 vCPUs (AMD EPYC).", "r²SCAN single point of a reference in our DFT code (1 atoms): 4 s on 8 vCPUs (AMD EPYC)."]}